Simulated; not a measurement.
{"formula": "Tl6SeI4", "space_group": "P4/mnc", "property": "dielectric response", "method": {"name": "r²SCAN perturbation theory for the field, and r²SCAN+rVV10 finite displacements for the vibrations, at 0 K", "program": "dft", "known_error": "In our tests against measurements, in r²SCAN, electronic permittivities of main-group and closed-shell compounds were typically 4% too high (65 crystals), and static ones under 20 were 4% off (85, mostly measured at room temperature)."}, "notes": ["The indices and the reflectance, at normal incidence, hold well below the gap and above the vibrations, and the polarisability is by Clausius and Mossotti's relation. A single permittivity is a mean over directions, and the single index and the reflectance follow from the mean electronic permittivity. The principal indices are listed lowest first, and the birefringence is their spread.", "Tensors have x along a and y in the plane of a and b, and a Born tensor is that of the atom at its site's listed position, with a row for each direction of the field. An element's sites are numbered in the structure's order.", "The listed frequencies are harmonic, at Γ and transverse, with each degenerate set given once. Stability away from Γ wasn't calculated.", "The values leave out spin–orbit coupling.", "The remaining notes are on the crystal's structure and ground state.", "Without spin–orbit coupling, the gap in r²SCAN+rVV10 of a halide of Tl or Pb is typically about 10% too narrow.", "With spin–orbit coupling a gap in r²SCAN+rVV10 is usually too narrow, so it needn't be nearer the real one than the gap without."], "caution": "Some of these results are doubtful; see the notes after them.", "values": {"static_permittivity": 18.4, "electronic_permittivity": 7.04, "ionic_permittivity": 11.3, "refractive_index": 2.65, "principal_refractive_indices": [2.614, 2.614, 2.732], "birefringence": 0.118, "reflectance_below_the_gap": 0.205, "electronic_polarisability_Å3_per_formula_unit": 64.4, "static_permittivity_tensor": [[18.2, 0, 0], [0, 18.2, 0], [0, 0, 18.7]], "electronic_permittivity_tensor": [[6.83, 0, 0], [0, 6.83, 0], [0, 0, 7.46]], "born_charges_e": [{"site": "Tl1", "mean": 2.0, "tensor": [[1.96, -0.08, 0], [0.08, 1.96, 0], [0, 0, 2.1]]}, {"site": "Tl2", "mean": 2.03, "tensor": [[1.81, 0, 0], [0.05, 2.2, 0], [0, 0, 2.08]]}, {"site": "Se", "mean": -3.61, "tensor": [[-3.28, 0.18, 0], [-0.18, -3.28, 0], [0, 0, -4.25]]}, {"site": "I", "mean": -2.13, "tensor": [[-2.16, 0.34, -0.33], [0.34, -2.16, 0.33], [-0.38, 0.38, -2.07]]}], "infrared_active_frequencies_cm-1": [19, 30, 34, 35, 38, 51, 55, 57, 61, 70, 72, 112, 113, 123], "permittivity_that_each_adds": [0.02, 0.01, 0.19, 0.0, 0.03, 0.68, 0.26, 2.29, 4.64, 1.16, 0.93, 0.19, 0.4, 0.53], "other_optical_frequencies_cm-1": [14, 27, 29, 31, 32, 32, 35, 38, 38, 44, 47, 49, 49, 54, 55, 55, 57, 59, 59, 62, 65, 66, 67, 72, 72, 73, 74, 76, 79, 81, 85, 123], "highest_polar_longitudinal_frequency_cm-1": 141}, "structure": {"cell": {"a": 9.126, "c": 9.696}, "sites": [["Tl", "4e", 0, 0, 0.3064], ["Tl", "8h", 0.1106, 0.3181, 0], ["Se", "2a", 0, 0, 0], ["I", "8g", 0.1632, 0.6632, 0.25]], "relaxed_in": "r²SCAN+rVV10", "starting_structure": "a measured one from the Crystallography Open Database"}, "ground_state": {"method": "r²SCAN+rVV10", "program": "dft", "energy_above_hull_meV_per_atom": 0, "magnetic_order": "none"}, "notes_on_the_results": {"notes": ["Of the 11.3 that the ions add to the mean permittivity, 4.64 comes from the vibration at 61 cm⁻¹ (kinetic energy 55% I and 43% Tl), 2.29 from that at 57 cm⁻¹ (70% I and 30% Tl) and 1.16 from that at 70 cm⁻¹ (85% I). The lowest vibration that adds 0.1 or more is at 34 cm⁻¹ (92% Tl), and adds 0.19. The polar vibrations' mean frequency, weighted by what each adds and taken over inverse squares, is 62 cm⁻¹.", "The lowest optical vibration's kinetic energy is 61% Tl and 39% I, and the highest one's 88% Se and 11% Tl.", "The lowest frequency is too near zero to tell whether the crystal would distort, since for such a vibration a real one under 20 cm⁻¹ can't be told from an imaginary one.", "The structure's symmetry forbids piezoelectricity.", "The remaining notes are on the crystal's structure and ground state.", "The ground state's band edges weren't searched for again with spin–orbit coupling, so its gap with that may be too wide."]}, "run_times": {"this_property": ["r²SCAN+rVV10 finite-difference Γ-point phonons with their ground state (22 atoms, 3×3×3 k-mesh): 2.7 min on 16 vCPUs (AMD EPYC).", "r²SCAN DFPT permittivity and Born charges with their ground state (22 atoms, 3×3×3 k-mesh, 5×5×5 k-mesh for the density and further k-points of its own for the field's response): 4.3 min on 16 vCPUs (AMD EPYC).", "Together these used 1.9 vCPU-hours."]}}